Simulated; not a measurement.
{"material": "Pb(111) on Si-ended Ti₃SiC₂(0001) (312 MAX structure)", "family": "metal films on conducting carbides and nitrides", "design": {"metal": "Pb(111)", "substrate": "Ti3SiC2(0001):Si"}, "interface": "Pb(111) on Si-ended Ti₃SiC₂(0001) (312 MAX structure)", "metal_structure": "fcc", "model": "A clean film on a clean face, at 0 K. It is strained to a common cell with at least six of its atoms to a layer, and never to a smaller one or a multiple of that, even where the two lattices match, so it usually meets the face at many different sites. The work of adhesion is the work to part them, or twice the metal's surface energy if that is less. The contact angle follows from it by the Young–Dupré equation.", "method": "r²SCAN+rVV10 with PAW at 450 eV, in the DFT code. The learned potential PET-MAD searched for the face's reconstruction and the film's placing, and DFT relaxed the lowest that it found, with the ceramic's lower half held and the film's outer layers rigid. There is no dipole correction. Each material's crystal and surface energy, and an insulator's band edges, were calculated once beforehand, and aren't among this design's timed runs.", "check_against_measurements": {"summary": "The work of adhesion was compared with published wetting, mostly read at second hand (Samsonov 1980, Xiao 1996, Nicholas 1998, Frage 2002, and others). Nearly all is of liquid drops, whose works were divided by 0.78, the median ratio of the liquids' measured tensions to the calculated surface energies. Only six pairs on these crystals were scored, too few for a verdict. Changes between Ag, Cu, Co and Ni on TiN were 0.89 J/m² off, against 1.68 for predicting none. The one change of substrate was 2.7 J/m² off, against a single doubtful angle for Co on ZrN, so the least change is supported only for a change of metal. On TiN and TiC, Ag, Cu, Co and Sn came out 0.5 to 1.2 J/m² too high. Pairs that reacted in the laboratory or were disputed were left out, though some are allowed here, such as Co on TiC. The angle was not scored, and the height is unchecked. Those six are all on the rock salt structure. Two that were found later, Cu on Mo₂C and Ag on Ti₂SnC, were missed by 0.1 and 0.2 J/m². The second was calculated to wet fully, so its value is just twice silver's surface energy. The other structures are unchecked, as are films of Sb, Bi and compounds.", "properties": {"work of adhesion": {"bar": "missed, with an error in a change of 1.30 J/m² where at most 0.45 was allowed, on 4 independent changes where 8 were needed", "least_change_taken_as_resolved": "1.5 J/m²"}}}, "warnings": ["This face's ending names its highest atoms, or an ionic crystal's highest cation, which needn't make up its whole outer plane."], "work_of_adhesion_J_per_m2": 0.93, "work_to_part_J_per_m2": 1.28, "work_to_part_before_sides_relax_J_per_m2": 2.17, "work_to_part_by_PET_MAD_J_per_m2": 1.46, "given_back_as_sides_relax_J_per_m2": {"film": 0.28, "ceramic": 0.61}, "contact_angle_degrees": 0, "metal_surface_energy_J_per_m2": 0.47, "ceramic_surface_energy_mean_of_both_faces_J_per_m2": 3.21, "first_layer_above_highest_ceramic_atom_angstrom": 2.53, "first_layer_to_nearest_ceramic_atom": {"Pb–Ti": {"least_angstrom": 3.81, "mean_angstrom": 4.73, "film_atoms": 7, "film_atoms_near_the_least": 1, "near_means_within_angstrom": 0.35}, "Pb–C": {"least_angstrom": 5.24, "mean_angstrom": 5.85, "film_atoms": 7, "film_atoms_near_the_least": 1, "near_means_within_angstrom": 0.35}, "Pb–Si": {"least_angstrom": 2.8, "mean_angstrom": 2.84, "film_atoms": 7, "film_atoms_near_the_least": 7, "near_means_within_angstrom": 0.35}}, "in_the_top_angstrom_of_a_cell_of_the_bare_face": "1 Si", "area_angstrom2": 73.1, "film_principal_strains": [-0.009, -0.009], "angle_as_laid_between_film_shortest_in_plane_bond_and_face_shortest_repeat_degrees": 19.1, "k_mesh": [3, 3, 1], "crystals": ["Ti₃SiC₂ is indexed in P63/mmc, with a = 3.062 Å, c = 17.650 Å, as DFT relaxed it. It started from the Crystallography Open Database's entry 9009647, which PET-MAD relaxed first."], "structure_relaxed_by_PET_MAD": {"cell_angstrom": [[-4.592, 7.954, 0.0], [-9.185, 0.0, 0.0], [0.0, 0.0, 38.231]], "elements": ["Ti", "Ti", "Ti", "Ti", "Ti", "Ti", "Ti", "Ti", "Ti", "C", "C", "C", "C", "C", "C", "C", "C", "C", "Ti", "Ti", "Ti", "Ti", "Ti", "Ti", "Ti", "Ti", "Ti", "C", "C", "C", "C", "C", "C", "C", "C", "C", "Ti", "Ti", "Ti", "Ti", "Ti", "Ti", "Ti", "Ti", "Ti", "Si", "Si", "Si", "Si", "Si", "Si", "Si", "Si", "Si", "Ti", "Ti", "Ti", "Ti", "Ti", "Ti", "Ti", "Ti", "Ti", "C", "C", "C", "C", "C", "C", "C", "C", "C", "Ti", "Ti", "Ti", "Ti", "Ti", "Ti", "Ti", "Ti", "Ti", "C", "C", "C", "C", "C", "C", "C", "C", "C", "Ti", "Ti", "Ti", "Ti", "Ti", "Ti", "Ti", "Ti", "Ti", "Si", "Si", "Si", "Si", "Si", "Si", "Si", "Si", "Si", "Pb", "Pb", "Pb", "Pb", "Pb", "Pb", "Pb", "Pb", "Pb", "Pb", "Pb", "Pb", "Pb", "Pb", "Pb", "Pb", "Pb", "Pb", "Pb", "Pb", "Pb", "Pb", "Pb", "Pb", "Pb", "Pb", "Pb", "Pb"], "positions_angstrom": [[-3.06, 1.769, 5.5], [-6.122, 1.769, 5.5], [-9.184, 1.769, 5.5], [-4.591, 4.42, 5.5], [-7.653, 4.42, 5.5], [-10.714, 4.42, 5.5], [-6.122, 7.071, 5.5], [-9.183, 7.071, 5.5], [-12.245, 7.071, 5.5], [-1.53, 0.885, 6.531], [-4.591, 0.885, 6.531], [-7.653, 0.885, 6.531], [-3.061, 3.536, 6.531], [-6.122, 3.536, 6.531], [-9.184, 3.536, 6.531], [-4.591, 6.188, 6.531], [-7.653, 6.188, 6.531], [-10.714, 6.188, 6.531], [-9.184, 0.001, 7.865], [-3.061, 0.001, 7.865], [-6.122, 0.001, 7.865], [-10.715, 2.652, 7.865], [-4.592, 2.652, 7.865], [-7.653, 2.652, 7.865], [-12.245, 5.303, 7.865], [-6.122, 5.303, 7.865], [-9.184, 5.303, 7.865], [-3.061, 1.768, 9.128], [-6.123, 1.768, 9.128], [-9.184, 1.768, 9.128], [-4.592, 4.42, 9.128], [-7.653, 4.42, 9.128], [-10.715, 4.42, 9.128], [-6.123, 7.071, 9.128], [-9.184, 7.071, 9.128], [-12.246, 7.071, 9.128], [-1.531, 0.884, 10.231], [-4.592, 0.884, 10.231], [-7.654, 0.884, 10.231], [-3.061, 3.536, 10.231], [-6.123, 3.536, 10.231], [-9.184, 3.536, 10.231], [-4.592, 6.187, 10.231], [-7.654, 6.187, 10.231], [-10.715, 6.187, 10.231], [0.0, 0.0, 12.272], [-3.062, 0.0, 12.272], [-6.123, 0.0, 12.272], [-1.531, 2.651, 12.272], [-4.592, 2.651, 12.272], [-7.654, 2.651, 12.272], [-3.062, 5.303, 12.272], [-6.123, 5.303, 12.272], [-9.185, 5.303, 12.272], [-1.526, 0.884, 14.304], [-4.592, 0.888, 14.308], [-7.647, 0.886, 14.309], [-3.063, 3.538, 14.303], [-6.118, 3.536, 14.31], [-9.178, 3.536, 14.302], [-4.588, 6.189, 14.309], [-7.647, 6.189, 14.304], [-10.714, 6.193, 14.303], [-3.065, 1.769, 15.41], [-6.116, 1.766, 15.426], [-9.176, 1.766, 15.412], [-4.588, 4.415, 15.42], [-7.645, 4.415, 15.413], [-10.716, 4.423, 15.401], [-6.116, 7.069, 15.416], [-9.185, 7.076, 15.41], [-12.238, 7.073, 15.419], [-9.163, 0.002, 16.708], [-3.068, 0.007, 16.696], [-6.123, 0.014, 16.745], [-10.725, 2.66, 16.679], [-4.6, 2.648, 16.743], [-7.627, 2.64, 16.72], [-12.247, 5.309, 16.713], [-6.111, 5.292, 16.712], [-9.185, 5.313, 16.681], [-1.527, 0.889, 17.945], [-4.597, 0.89, 18.06], [-7.628, 0.884, 18.06], [-3.067, 3.54, 18.0], [-6.11, 3.508, 18.057], [-9.185, 3.542, 17.936], [-4.586, 6.186, 18.01], [-7.643, 6.182, 17.958], [-10.716, 6.201, 17.996], [-3.014, 1.756, 19.107], [-6.11, 1.765, 19.258], [-9.207, 1.803, 19.053], [-4.597, 4.445, 19.156], [-7.676, 4.414, 19.075], [-10.693, 4.429, 19.064], [-6.122, 7.094, 19.07], [-9.14, 7.041, 19.101], [-12.272, 7.055, 19.165], [-0.35, 0.328, 21.156], [-2.887, -0.075, 21.189], [-6.018, -0.632, 21.207], [-1.5, 2.802, 21.16], [-4.121, 2.827, 21.197], [-8.027, 2.728, 21.15], [-2.973, 5.149, 21.158], [-6.545, 5.53, 21.142], [-9.132, 5.246, 21.167], [-10.672, 9.646, 22.948], [-7.991, 7.502, 23.958], [-10.16, 13.06, 23.755], [-7.216, 10.723, 23.846], [-13.891, 8.336, 23.958], [-16.066, 14.079, 23.803], [-13.335, 12.034, 23.773], [-11.116, 11.436, 26.814], [-8.499, 9.206, 26.944], [-5.898, 6.875, 26.944], [-7.856, 12.596, 26.972], [-14.392, 10.318, 26.968], [-11.744, 8.054, 26.962], [-13.757, 13.707, 27.0], [-11.749, 13.354, 29.871], [-9.125, 11.082, 29.871], [-6.501, 8.809, 29.871], [-3.877, 6.536, 29.871], [-15.03, 12.218, 29.871], [-12.405, 9.945, 29.871], [-9.781, 7.673, 29.871], [-10.437, 9.567, 32.731], [-7.813, 7.294, 32.731], [-9.781, 12.976, 32.731], [-7.157, 10.703, 32.731], [-13.718, 8.43, 32.731], [-15.686, 14.112, 32.731], [-13.061, 11.839, 32.731]]}, "structure_relaxed_by_DFT": {"cell_angstrom": [[-4.592, 7.954, 0.0], [-9.185, 0.0, 0.0], [0.0, 0.0, 38.231]], "elements": ["Ti", "Ti", "Ti", "Ti", "Ti", "Ti", "Ti", "Ti", "Ti", "C", "C", "C", "C", "C", "C", "C", "C", "C", "Ti", "Ti", "Ti", "Ti", "Ti", "Ti", "Ti", "Ti", "Ti", "C", "C", "C", "C", "C", "C", "C", "C", "C", "Ti", "Ti", "Ti", "Ti", "Ti", "Ti", "Ti", "Ti", "Ti", "Si", "Si", "Si", "Si", "Si", "Si", "Si", "Si", "Si", "Ti", "Ti", "Ti", "Ti", "Ti", "Ti", "Ti", "Ti", "Ti", "C", "C", "C", "C", "C", "C", "C", "C", "C", "Ti", "Ti", "Ti", "Ti", "Ti", "Ti", "Ti", "Ti", "Ti", "C", "C", "C", "C", "C", "C", "C", "C", "C", "Ti", "Ti", "Ti", "Ti", "Ti", "Ti", "Ti", "Ti", "Ti", "Si", "Si", "Si", "Si", "Si", "Si", "Si", "Si", "Si", "Pb", "Pb", "Pb", "Pb", "Pb", "Pb", "Pb", "Pb", "Pb", "Pb", "Pb", "Pb", "Pb", "Pb", "Pb", "Pb", "Pb", "Pb", "Pb", "Pb", "Pb", "Pb", "Pb", "Pb", "Pb", "Pb", "Pb", "Pb"], "positions_angstrom": [[-3.06, 1.769, 5.5], [-6.122, 1.769, 5.5], [-9.184, 1.769, 5.5], [-4.591, 4.42, 5.5], [-7.653, 4.42, 5.5], [-10.714, 4.42, 5.5], [-6.122, 7.071, 5.5], [-9.183, 7.071, 5.5], [-12.245, 7.071, 5.5], [-1.53, 0.885, 6.531], [-4.591, 0.885, 6.531], [-7.653, 0.885, 6.531], [-3.061, 3.536, 6.531], [-6.122, 3.536, 6.531], [-9.184, 3.536, 6.531], [-4.591, 6.188, 6.531], [-7.653, 6.188, 6.531], [-10.714, 6.188, 6.531], [-9.184, 0.001, 7.865], [-3.061, 0.001, 7.865], [-6.122, 0.001, 7.865], [-10.715, 2.652, 7.865], [-4.592, 2.652, 7.865], [-7.653, 2.652, 7.865], [-12.245, 5.303, 7.865], [-6.122, 5.303, 7.865], [-9.184, 5.303, 7.865], [-3.061, 1.768, 9.128], [-6.123, 1.768, 9.128], [-9.184, 1.768, 9.128], [-4.592, 4.42, 9.128], [-7.653, 4.42, 9.128], [-10.715, 4.42, 9.128], [-6.123, 7.071, 9.128], [-9.184, 7.071, 9.128], [-12.246, 7.071, 9.128], [-1.531, 0.884, 10.231], [-4.592, 0.884, 10.231], [-7.654, 0.884, 10.231], [-3.061, 3.536, 10.231], [-6.123, 3.536, 10.231], [-9.184, 3.536, 10.231], [-4.592, 6.187, 10.231], [-7.654, 6.187, 10.231], [-10.715, 6.187, 10.231], [0.0, 0.0, 12.272], [-3.062, 0.0, 12.272], [-6.123, 0.0, 12.272], [-1.531, 2.651, 12.272], [-4.592, 2.651, 12.272], [-7.654, 2.651, 12.272], [-3.062, 5.303, 12.272], [-6.123, 5.303, 12.272], [-9.185, 5.303, 12.272], [-1.53, 0.883, 14.304], [-4.596, 0.886, 14.31], [-7.65, 0.884, 14.31], [-3.066, 3.534, 14.306], [-6.122, 3.532, 14.312], [-9.182, 3.533, 14.305], [-4.592, 6.185, 14.306], [-7.652, 6.186, 14.305], [-10.717, 6.19, 14.306], [-3.064, 1.768, 15.416], [-6.121, 1.766, 15.43], [-9.181, 1.768, 15.415], [-4.592, 4.415, 15.42], [-7.652, 4.416, 15.415], [-10.716, 4.42, 15.407], [-6.122, 7.069, 15.414], [-9.186, 7.073, 15.414], [-12.243, 7.071, 15.419], [-9.174, 0.002, 16.682], [-3.062, -0.001, 16.68], [-6.125, 0.006, 16.714], [-10.72, 2.654, 16.678], [-4.595, 2.647, 16.716], [-7.645, 2.645, 16.704], [-12.247, 5.302, 16.691], [-6.12, 5.293, 16.685], [-9.182, 5.305, 16.679], [-1.53, 0.885, 17.938], [-4.602, 0.889, 18.019], [-7.638, 0.889, 18.021], [-3.063, 3.536, 17.978], [-6.118, 3.51, 18.023], [-9.187, 3.543, 17.95], [-4.588, 6.181, 17.966], [-7.65, 6.182, 17.947], [-10.72, 6.194, 17.972], [-3.033, 1.743, 19.081], [-6.12, 1.76, 19.19], [-9.209, 1.782, 19.049], [-4.596, 4.435, 19.098], [-7.66, 4.419, 19.068], [-10.701, 4.428, 19.055], [-6.11, 7.075, 19.032], [-9.159, 7.056, 19.07], [-12.275, 7.054, 19.102], [-0.212, 0.218, 21.103], [-2.891, -0.136, 21.124], [-6.092, -0.562, 21.157], [-1.554, 2.791, 21.129], [-4.173, 2.841, 21.143], [-7.964, 2.68, 21.12], [-3.056, 5.2, 21.129], [-6.376, 5.477, 21.104], [-9.088, 5.346, 21.149], [-10.62, 9.635, 22.998], [-7.921, 7.528, 23.908], [-10.201, 13.132, 23.805], [-7.217, 10.732, 23.788], [-13.89, 8.341, 23.896], [-16.083, 14.094, 23.733], [-13.324, 12.018, 23.669], [-11.111, 11.471, 26.899], [-8.488, 9.178, 26.932], [-5.882, 6.909, 26.96], [-7.821, 12.552, 26.954], [-14.37, 10.365, 26.95], [-11.771, 8.044, 26.961], [-13.768, 13.741, 26.976], [-11.762, 13.355, 29.777], [-9.137, 11.082, 29.777], [-6.513, 8.81, 29.777], [-3.889, 6.537, 29.777], [-15.042, 12.219, 29.777], [-12.418, 9.946, 29.777], [-9.794, 7.674, 29.777], [-10.45, 9.567, 32.638], [-7.825, 7.295, 32.638], [-9.794, 12.976, 32.638], [-7.169, 10.704, 32.638], [-13.73, 8.431, 32.638], [-15.698, 14.113, 32.638], [-13.074, 11.84, 32.638]]}, "work_of_adhesion_is_capped": "The calculated work to part is larger than the metal's own work of cohesion, so the work of adhesion is the latter. The work to part is the interface's, and a margin of under about 0.1 J/m² doesn't settle which would break first.", "run_times": ["search of a film's placings with PET-MAD (136 atoms): 134 s on 16 vCPUs (AMD EPYC).", "r²SCAN+rVV10 relaxation of a slab, 6 runs (28 to 136 atoms): 51 to 1,981 s each on 16 vCPUs (AMD EPYC, Intel Xeon)."]}